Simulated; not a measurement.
{"formula": "NbMn2", "space_group": "Cmcm", "property": "relaxed structure and ground state", "method": {"name": "PBE0", "program": "dft", "in_general": "The crystal is relaxed with density functional theory in a plane-wave PAW code, using PBE0, a hybrid functional with a quarter of exact exchange, with spin. DFT starts from a learned potential's guess (PET-MAD or PET-OMat) where that lies near the starting structure, and from the starting structure too where the guess goes far. A few collinear magnetic orders are tried wherever a moment survives, and the relaxation keeps the starting symmetry unless such an order lowers it. All this is at 0 K, for perfectly ordered crystals, without zero-point energy, spin–orbit coupling, a Hubbard U or long-range dispersion forces. Here r²SCAN relaxes each crystal first and searches its magnetic orders. PBE0 then relaxes it again on a coarser k-mesh, and its energy is corrected to the usual mesh by the change that r²SCAN shows between the two. In HSE06, where we tested it, that leaves an error of about 2 meV per atom in an insulator, and up to 20 in a metal. Where both functionals give a crystal no moments and a gap of over 0.15 eV, and r²SCAN shows that the coarser mesh displaces its structure, that is corrected in the same way.", "caveats": ["In a magnetic alloy or element, PBE0 has several states of the d orbitals, and one of lower symmetry may lie below this one. In our tests in HSE06 one did in four of eight such metals, by 0.04 to 0.21 eV per atom."]}, "notes": ["In a magnetic alloy or element, PBE0 has several states of the d orbitals, and one of lower symmetry may lie below this one. In our tests in HSE06 one did in four of eight such metals, by 0.04 to 0.21 eV per atom.", "PBE0 began from r²SCAN's result, and ran on a coarser k-mesh. Its energy is corrected to the usual mesh by the change that r²SCAN shows between the two, which in a metal leaves it uncertain by 5 to 20 meV per atom."], "structure": {"cell": {"a": 5.325, "b": 8.907, "c": 8.299}, "sites": [["Nb", "8f", 0, 0.3476, 0.0722], ["Mn", "4a", 0, 0, 0], ["Mn", "4c", 0, 0.8282, 0.25], ["Mn", "8g", 0.2454, 0.5923, 0.25]], "relaxed_in": "PBE0", "starting_structure": "a calculated one from the Materials Project", "before_relaxation": {"space_group": "P6_3/mmc", "cell": {"a": 5.088, "c": 7.937}, "sites": [["Nb", "4f", "1/3", "2/3", 0.0601], ["Mn", "2a", 0, 0, 0], ["Mn", "6h", 0.8302, 0.6604, 0.25]]}}, "values": {"volume_Å3_per_atom": 16.4, "density_g_per_cm3": 6.84, "formation_energy_eV_per_atom": 0.131, "band_gap_eV": 0.0, "magnetic_order": "antiferromagnetic", "net_spin_moment_μB_per_formula_unit": 0.0, "largest_atomic_spin_moment_μB": 4.0}, "notes_on_the_results": {"notes": ["Relaxed NbMn₂: space group Cmcm, 12 atoms in the primitive cell, 16.40 Å³ per atom, 6.84 g/cm³", "The crystal began in space group P6_3/mmc with 12 atoms in the primitive cell, and lost some of that symmetry.", "Neighbours: Nb has 12 Mn at 2.94 to 3.15 Å and 4 Nb (1 at 2.95, 1 at 2.97 and 2 at 3.40 Å). Mn1 has 6 Mn (2 at 2.58 and 4 at 2.61 Å) and 6 Nb (4 at 3.05 and 2 at 3.15 Å) [icosahedron]. Mn2 has 6 Mn (2 at 2.47, 2 at 2.58 and 2 at 2.72 Å) and 6 Nb (4 at 3.05 and 2 at 3.10 Å) [icosahedron]. Mn3 has 6 Mn at 2.47 to 2.72 Å and 6 Nb (2 at 2.94, 2 at 3.02 and 2 at 3.03 Å) [icosahedron].", "Formation energy: 0.131 eV per atom, from bcc Nb (space group Im-3m) and antiferromagnetic δ-Mn (space group Im-3m, not its usual form).", "Magnetism: antiferromagnetic, with no net moment. Spins are opposed in all of the Mn2–Mn3 pairs at 2.47 Å and in all of the Mn1–Mn2 pairs at 2.58 Å. The moments within atomic spheres, whose radii are about 0.4 of each atom's shortest bond and so grow with it, are Nb ±0.49, Mn1 ±4.00, Mn2 ±3.88, Mn3 ±3.86 μB. This order is the lowest that a search in r²SCAN found from 31 collinear starts.", "r²SCAN had relaxed the crystal to 14.68 Å³ per atom.", "Band gap (PBE0): none, so it is a metal."]}, "run_times": {"this_calculation": ["r²SCAN single point, 4 runs (12 atoms, spin-polarised): from 16 s (75 k-points) to 1.7 min (240 k-points, light settings) on 4 vCPUs, summing to 3.8 min.", "r²SCAN single point (12 atoms, 245 k-points, spin-polarised, light settings): 62 s on 16 vCPUs (AMD EPYC).", "r²SCAN relaxation, with its SCF unconverged (12 atoms, 320 k-points, spin-polarised, 2 steps): 80 s on 16 vCPUs (AMD EPYC).", "r²SCAN relaxation (12 atoms, 320 k-points, spin-polarised, 12 steps): 9.3 min on 16 vCPUs (AMD EPYC).", "r²SCAN single point, 17 runs (12 atoms, light settings): from 17 s (240 k-points, spin-polarised) to 2.5 min (245 k-points, spin-polarised) on 4 vCPUs, summing to 16 min.", "r²SCAN single point, 17 runs (spin-polarised): from 12 s to 41 s (both of those: 12 atoms, 245 k-points, light settings) on 16 vCPUs, summing to 6.8 min.", "r²SCAN relaxation, 4 runs (spin-polarised): from 31 s (12 atoms, 320 k-points, 7 steps) to 82 s (12 atoms, 320 k-points, 8 steps) on 16 vCPUs, summing to 3.2 min.", "PBE0 single point, 2 runs (24 atoms, 54 k-points, spin-polarised): 14 min each on 32 vCPUs (AMD EPYC).", "PBE0 relaxation (24 atoms, 54 k-points, spin-polarised, 9 steps): 69 min on 32 vCPUs (AMD EPYC).", "Together these used 59 vCPU-hours."]}}